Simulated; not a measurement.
{"reaction": "[Sr(H₂O)₉]²⁺ + C₂H₄O₇P₂⁴⁻ ⇌ [Sr(C₂H₄O₇P₂)(H₂O)₅]²⁻ + 4 H₂O", "what": "Binding of C₂H₄O₇P₂⁴⁻, to give Sr(II) with 1 × 1-hydroxyethane-1,1-diphosphonate, at a net charge of −2", "ligand": {"name": "1-hydroxyethane-1,1-diphosphonate", "as_a_neutral_molecule": "C₂H₈O₇P₂", "SMILES_without_its_movable_protons,_and_with_its_donors_numbered": "[O-:1]P([O-:2])(=[O:3])C(C)([O-:7])P([O-:4])([O-:5])=[O:6]"}, "about": "An equilibrium in water at 25 °C and infinite dilution, of the sort that decides what wet etches, cleans and polishes dissolve and keep in solution. A complex here has one central atom, and is given in its lowest form found, with whatever number of bound waters that has. Ions and ligands are crossed to fill series, so many of these species would really precipitate, polymerise or react further, or form too slowly to be seen, and none of that is considered.", "series": ["Binding of C₂H₄O₇P₂⁴⁻, to give M(II) with 1 × 1-hydroxyethane-1,1-diphosphonate, at a net charge of −2", "Binding of L, with a charge of −4, to give Sr(II) with 1 × L, at a net charge of −2", "Binding of C₂H₄O₇P₂⁴⁻, to give Sr(II) with n × 1-hydroxyethane-1,1-diphosphonate, at a net charge of +2 − 4n"], "method": {"solvent": "There are two models of the water, both inside a continuum. The fuller one gives each solute 12 explicit outer waters, beyond any that are bound to its centre. The other has no outer waters. The continuum has no hydrogen bonds, and hydrates small or highly charged ions too weakly, so without outer waters a reaction that neutralises charge is often too favourable by many powers of ten.", "structures": "The learned potential OrbMol-v2, with a cheap continuum and corrections from DFT, searched the number of bound waters, the donors, the protons' places, the shape and the conformation. The lowest forms were then relaxed in B3LYP-D4 by PySCF, in C-PCM water with SMD's radii, with def2-SVP on H to F, def2-TZVP on heavier atoms (less the main groups' f functions), and diffuse functions on N, chalcogens and halogens. They were ranked by their free energy in ωB97M-V, the main method, less 8 kJ/mol for each bound water, which is our estimate of its gain from outer waters. The lowest was given outer waters, as were any close second and any likely form with one or two more bound waters, which may last only among outer ones. The lowest of those was then taken, by that method and the potential's vibrations, or by DFT's own where those were in doubt. It's used in every method. The model with no outer waters uses the form from which that cluster was begun, which needn't be its own lowest. Except under its clusters, a species is described below as it is with no outer waters.", "outer_waters": "The learned potential searched about 250 arrangements of the outer waters on that form, and B3LYP-D4 relaxed the whole of the likeliest cluster in which the solute keeps its protons and ligands. Its vibrations are from one-sided differences of DFT's forces, less the potential's estimate of their anharmonic error. A solute X has the chemical potential of X(H₂O)₁₂, less that of (H₂O)₁₂ at a twelfth of the liquid's concentration. One minimum so stands for the liquid's many arrangements. Bound waters may come off as it relaxes, which leaves more than 12 outer ones, and those further ones are subtracted at water's own chemical potential. The solute's conformation isn't searched again among the waters, so it may keep an inner hydrogen bond that they would really open. A free ligand, or an ion with only water's ligands, usually has the mean of two or three independent searches. Any CCSD(T) value with outer waters is ωB97M-V's, plus what CCSD(T) changes in the reaction without them, in which each proton is for this counted as H₃O⁺ less H₂O. There is none if a species has another form among the waters.", "free_energies": "All methods share the terms for nuclear motion: a rigid rotor with B3LYP-D4's unscaled harmonic vibrations, from differences of its forces, with Grimme's free-rotor entropy for modes under about 100 cm⁻¹. Small imaginary wavenumbers, which waters' nearly free turns often give, count as real. The terms include the spin's multiplicity and the symmetry number, which for a complex and its clusters is that of its donors on the nearest ideal polyhedron, halved if it's chiral and its ligand isn't. A linear complex has the whole molecule's, if that is larger. Other forms, conformers and orbital degeneracy aren't counted. Solutes are at 1 mol/L, and water is the pure liquid.", "energies": "Final energies are single points by PySCF, in the def2-TZVPD basis with density fitting, in SMD's continuum of water at 25 °C, with SMD18's radii for Br and I and at least 2 Å for each metal. Elements past Kr have def2's scalar-relativistic core potentials, and there is no other relativity, no spin–orbit coupling and no counterpoise correction. The second continuum is C-PCM, with 1.2 times the van der Waals radii (1.32 Å for H, and at least 2.4 Å for metals) and no surface tensions. The values in a vacuum are on the same structures. There most ions with two or more negative charges don't bind their last electrons, which only the basis holds in.", "water": "With outer waters, a water molecule's chemical potential is the step from (H₂O)₁₂ to (H₂O)₁₃, by the means of about 16 searches of each. Without them, it's that of one molecule in the continuum, at 55.34 mol/L.", "properties": "Charges, spins and Wiberg's bond orders are of ωB97M-V's orbitals in SMD, in intrinsic atomic orbitals that are built on the free atoms' Hartree–Fock orbitals. The frontier levels are that calculation's too, where the lowest empty one is often a diffuse state, and the dipole is about the centre of mass.", "tests": "Of 464 species that were searched again with twice the starts, 13 came out over 14 kJ/mol lower with outer waters, which is 2.5 powers of ten in a constant, and 13 as much higher. The largest fall was 25 kJ/mol. Of 925 searches of outer waters on ions that had several, 1 ended over 25 kJ/mol above their middle one, or the lower of two. Such a stray is left out, but wouldn't be noticed in a complex with a ligand, which nearly always has only one. In 189 reactions with no outer waters, ωB97M-V/def2-QZVPPD was 2.9 kJ/mol from the main method on average (4.2% of their free energies' mean size). In 189 reactions with no outer waters, ωB97M-V by Psi4 was 0.9 kJ/mol from the main method on average (1.3% of their free energies' mean size).", "runs": "The runs below include those on rival forms, whose warnings needn't apply to the forms that are used."}, "results": [{"model": "with 12 outer waters", "equation": "[Sr(H₂O)₉]²⁺ + C₂H₄O₇P₂⁴⁻ ⇌ [Sr(C₂H₄O₇P₂)(H₂O)₅]²⁻ + 4 H₂O", "known_error": "Against 553 binding constants that were measured, or follow from measured constants, ωB97M-V's values with 12 outer waters were 2.5 powers of ten off on average (50% of their mean size), with a mean error of +1.8. The other methods' average misses were: PBE0-D3(BJ) 3.3, r²SCAN-D4 2.9, CCSD(T) 2.5 (on 131). Between like-charged cases that differ only in the ion or the ligand, the 2741 changes were off by 67% of their measured mean size, and 92% of the 1754 of a power of ten or more had the right sign. Within one oxidation state, the 2708 changes were off by 67% of their measured mean size, and 92% of the 1736 of a power of ten or more had the right sign. The check of ωB97M-V, whose marks were 2 powers of ten, 50% and 85%, was missed. For the 172 with a ligand that we class, like this one, as binding by two donors, the mean error was +2.3, with a standard deviation of 1.8. For the 20 with this case's charges, the mean error was +9.3, with a standard deviation of 4.6. For the 11 with this ion, the mean error was +0.3, with a standard deviation of 3.9. For the 5 with this ligand, the mean error was +2.5, with a standard deviation of 1.8.", "scatter": "Independent searches of one solute's outer waters scatter by about 6 kJ/mol, which here is a standard deviation of about 1.4 in the value.", "log₁₀ K of binding": {"ωB97M-V": 9.3, "PBE0-D3(BJ)": 12.5, "r²SCAN-D4": 10.2}, "agreement": "The 3 methods agree in sign, and span 3.2, or 34% of ωB97M-V's value. They share the structures and the model of the water, whose errors aren't in that spread."}, {"model": "with no outer waters", "equation": "[Sr(H₂O)₉]²⁺ + C₂H₄O₇P₂⁴⁻ ⇌ [Sr(C₂H₄O₇P₂)(H₂O)₅]²⁻ + 4 H₂O", "known_error": "Against 553 binding constants that were measured, or follow from measured constants, ωB97M-V's values with no outer waters were 9.3 powers of ten off on average (185% of their mean size), with a mean error of +9.3. The other methods' average misses were: PBE0-D3(BJ) 10.0, r²SCAN-D4 10.1, LC-ωPBE-D3(BJ) 10.4, CCSD(T) 9.1 (on 188). Between like-charged cases that differ only in the ion or the ligand, the 2741 changes were off by 121% of their measured mean size, and 93% of the 1754 of a power of ten or more had the right sign. Within one oxidation state, the 2708 changes were off by 120% of their measured mean size, and 93% of the 1736 of a power of ten or more had the right sign. The check of ωB97M-V, whose marks were 2 powers of ten, 50% and 85%, was missed. For the 172 with a ligand that we class, like this one, as binding by two donors, the mean error was +9.8, with a standard deviation of 4.6. For the 20 with this case's charges, the mean error was +22.1, with a standard deviation of 4.2. For the 11 with this ion, the mean error was +4.6, with a standard deviation of 4.9. For the 5 with this ligand, the mean error was +17.5, with a standard deviation of 4.3.", "log₁₀ K of binding": {"ωB97M-V": 18.6, "PBE0-D3(BJ)": 20.4, "r²SCAN-D4": 18.7, "LC-ωPBE-D3(BJ)": 20.8}, "agreement": "The 4 methods agree in sign, and span 2.2, or 12% of ωB97M-V's value. They share the structures and the model of the water, whose errors aren't in that spread.", "in_another_continuum": {"ωB97M-V in C-PCM": 27.3}}], "free_energy's_parts_kJ_per_mol": {"ωB97M-V energy in a vacuum": -2668.6, "ωB97M-V SMD solvation": 2596.1, "B3LYP-D4 nuclear motion, with spin and symmetry": -33.9, "total with no outer waters": -106.4, "ωB97M-V change to the model with outer waters": 53.0, "total with 12 outer waters": -53.3}, "species": [{"species": "[Sr(H₂O)₉]²⁺", "spin": "singlet", "coordination_number": 9, "shape": "tricapped trigonal prismatic", "bonds_to_the_centre": [{"donor": "H₂O", "B3LYP-D4_lengths_Å": [2.649, 2.651, 2.651, 2.652, 2.655, 2.657, 2.689, 2.695, 2.705], "ωB97M-V_bond_orders": [0.05, 0.05, 0.05, 0.05, 0.05, 0.05, 0.04, 0.04, 0.04]}], "ωB97M-V_charges_e": {"Sr": 1.78, "H₂O, on average": 0.02}, "most_positive_proton": {"on": "O", "ωB97M-V_charge_e": 0.421, "B3LYP-D4_bond_length_Å": 0.969}, "ωB97M-V_levels_eV": {"highest filled": -11.911, "lowest empty": 0.243}, "ωB97M-V_dipole_D": 2.16, "ωB97M-V_SMD_solvation_energy_kJ_per_mol": -810.6, "B3LYP-D4_zero_point_energy_kJ_per_mol": 547.8, "B3LYP-D4_symmetric_stretch_of_the_bonds_to_the_centre_cm⁻¹": 219, "symmetry_number": 6, "searched": {"relaxations by the learned potential": 264, "constitutions ranked by DFT": 10, "forms that DFT began to relax": 6}, "other_forms": [{"form": "[Sr(H₂O)₈]²⁺", "spin": "singlet", "shape": "square antiprismatic", "donors": {"H₂O": 8}, "free_energy_above_it_with_no_outer_waters_kJ_per_mol": {"ωB97M-V": 1.1, "PBE0-D3(BJ)": -2.7, "r²SCAN-D4": 2.9, "LC-ωPBE-D3(BJ)": -4.3}}, {"form": "[Sr(H₂O)₇]²⁺", "spin": "singlet", "shape": "capped trigonal prismatic", "donors": {"H₂O": 7}, "free_energy_above_it_with_no_outer_waters_kJ_per_mol": {"ωB97M-V": 0.8, "PBE0-D3(BJ)": -6.0, "r²SCAN-D4": 3.9, "LC-ωPBE-D3(BJ)": -8.9}}], "forms_compared_with_outer_waters": {"about": "Each is from its own search, and as DFT left it. Their free energies are by ωB97M-V and the learned potential's vibrations, and are unsure by about 10 kJ/mol. ", "forms": [{"form": "[Sr(H₂O)₉]²⁺", "spin": "singlet", "shape": "capped square antiprismatic", "donors": {"H₂O": 9}, "free_energy_kJ_per_mol": 0}, {"form": "[Sr(H₂O)₇]²⁺", "spin": "singlet", "shape": "capped trigonal prismatic", "donors": {"H₂O": 7}, "free_energy_kJ_per_mol": 7}]}, "its_clusters_with_outer_waters": [{"hydrogen_bonds_given_to_the_outer_waters": 16, "hydrogen_bonds_taken_from_them": 8, "ωB97M-V_charge_on_them_e": 0.35, "B3LYP-D4_bonds_to_the_centre_Å": {"H₂O": [2.667, 2.672, 2.692, 2.709, 2.725, 2.726, 2.738, 2.742, 2.793]}, "ωB97M-V_chemical_potential_less_that_with_no_outer_waters_kJ_per_mol": 20.3}, {"hydrogen_bonds_given_to_the_outer_waters": 15, "hydrogen_bonds_taken_from_them": 6, "ωB97M-V_charge_on_them_e": 0.44, "B3LYP-D4_bonds_to_the_centre_Å": {"H₂O": [2.648, 2.669, 2.695, 2.701, 2.701, 2.717, 2.749, 2.789, 2.792]}, "ωB97M-V_chemical_potential_less_that_with_no_outer_waters_kJ_per_mol": 24.8}]}, {"species": "C₂H₄O₇P₂⁴⁻", "spin": "singlet", "the_ligands'_movable_protons_are_on": {"alcohol O": 1}, "most_positive_proton": {"on": "O", "ωB97M-V_charge_e": 0.375, "B3LYP-D4_bond_length_Å": 0.977}, "ωB97M-V_most_negative_donor's_charge_e": -1.23, "ωB97M-V_levels_eV": {"highest filled": -8.536, "lowest empty": 1.24}, "ωB97M-V_dipole_D": 9.44, "ωB97M-V_SMD_solvation_energy_kJ_per_mol": -3119.6, "B3LYP-D4_zero_point_energy_kJ_per_mol": 216.3, "symmetry_number": 1, "searched": {"relaxations by the learned potential": 264, "constitutions ranked by DFT": 2, "forms that DFT began to relax": 5}, "its_clusters_with_outer_waters": [{"hydrogen_bonds_given_to_the_outer_waters": 0, "hydrogen_bonds_taken_from_them": 15, "ωB97M-V_charge_on_them_e": -1.2, "ωB97M-V_chemical_potential_less_that_with_no_outer_waters_kJ_per_mol": -110.8}, {"hydrogen_bonds_given_to_the_outer_waters": 0, "hydrogen_bonds_taken_from_them": 14, "ωB97M-V_charge_on_them_e": -1.15, "ωB97M-V_chemical_potential_less_that_with_no_outer_waters_kJ_per_mol": -105.7}, {"hydrogen_bonds_given_to_the_outer_waters": 0, "hydrogen_bonds_taken_from_them": 15, "ωB97M-V_charge_on_them_e": -1.21, "ωB97M-V_chemical_potential_less_that_with_no_outer_waters_kJ_per_mol": -111.9}]}, {"species": "[Sr(C₂H₄O₇P₂)(H₂O)₅]²⁻", "spin": "singlet", "coordination_number": 8, "shape": "distorted square antiprismatic", "bonds_to_the_centre": [{"donor": "phosphoryl O of C₂H₄O₇P₂", "B3LYP-D4_lengths_Å": [2.467, 2.579], "ωB97M-V_bond_orders": [0.07, 0.05]}, {"donor": "alcohol OH of C₂H₄O₇P₂", "B3LYP-D4_lengths_Å": [2.717], "ωB97M-V_bond_orders": [0.04]}, {"donor": "H₂O", "B3LYP-D4_lengths_Å": [2.614, 2.624, 2.627, 2.662, 2.742], "ωB97M-V_bond_orders": [0.05, 0.05, 0.05, 0.05, 0.04]}], "ωB97M-V_charges_e": {"Sr": 1.77, "C₂H₄O₇P₂": -3.72, "H₂O, on average": -0.01}, "the_ligands'_movable_protons_are_on": {"alcohol O, bound to the centre": 1}, "most_positive_proton": {"on": "O", "ωB97M-V_charge_e": 0.424, "B3LYP-D4_bond_length_Å": 0.97}, "ωB97M-V_levels_eV": {"highest filled": -8.845, "lowest empty": 0.52}, "ωB97M-V_dipole_D": 40.17, "ωB97M-V_SMD_solvation_energy_kJ_per_mol": -1210.9, "B3LYP-D4_zero_point_energy_kJ_per_mol": 531.4, "symmetry_number": 0.5, "searched": {"relaxations by the learned potential": 924, "constitutions ranked by DFT": 86, "forms that DFT began to relax": 19}, "other_forms": [{"form": "[Sr(C₂H₄O₇P₂)(H₂O)₃]²⁻", "spin": "singlet", "shape": "octahedral", "donors": {"phosphoryl O of C₂H₄O₇P₂": 3, "H₂O": 3}, "the_ligands'_movable_protons_are_on": {"alcohol O": 1}, "free_energy_above_it_with_no_outer_waters_kJ_per_mol": {"ωB97M-V": 12.6, "PBE0-D3(BJ)": 4.4, "r²SCAN-D4": 11.1, "LC-ωPBE-D3(BJ)": 5.1}}, {"form": "[Sr(C₂H₅O₇P₂)(OH)(H₂O)₆]²⁻", "spin": "singlet", "shape": "square antiprismatic", "donors": {"phosphoryl O of C₂H₅O₇P₂": 1, "OH": 1, "H₂O": 6}, "the_ligands'_movable_protons_are_on": {"alcohol O": 1, "phosphoryl O": 1}, "free_energy_above_it_with_no_outer_waters_kJ_per_mol": {"ωB97M-V": 46.7, "PBE0-D3(BJ)": 33.0, "r²SCAN-D4": 28.0, "LC-ωPBE-D3(BJ)": 49.4}}], "B3LYP-D4_harmonic_wavenumbers_cm⁻¹": "22 33 37 50 54 59 69 72 75 84 88 96 104 107 127 135 143 167 174 188 191 199 202 214 221 223 226 228 233 249 263 274 298 306 314 315 319 342 351 352 393 404 448 457 478 503 532 541 544 576 634 756 784 877 930 963 971 1014 1037 1066 1071 1087 1096 1132 1292 1371 1434 1440 1574 1574 1574 1574 1605 3027 3057 3106 3129 3392 3714 3766 3767 3769 3820 3822 3844 3846 3848", "B3LYP-D4_atoms_Å": "Sr 0.000 0.000 0.000; O -0.608 0.280 2.374; P -0.985 -0.904 3.289; O -2.418 -0.773 3.806; O 0.039 -1.150 4.392; C -0.958 -2.414 2.176; C -1.748 -3.571 2.788; O -1.614 -1.973 0.942; P 0.742 -2.986 1.650; O 1.496 -1.716 1.211; O 0.455 -3.859 0.409; O 1.406 -3.738 2.789; H -2.801 -3.285 2.926; H -1.335 -3.850 3.768; H -1.712 -4.460 2.137; O -0.341 2.598 0.126; O 0.330 -2.105 -1.596; O -2.306 0.168 -1.221; O 2.468 0.714 0.958; O 0.975 0.997 -2.226; H -1.590 -2.725 0.327; H -0.802 2.964 0.897; H -0.619 3.152 -0.620; H -0.377 -2.356 -2.208; H 0.378 -2.848 -0.921; H -3.076 -0.208 -0.765; H -2.630 0.984 -1.630; H 2.445 1.285 1.740; H 2.357 -0.207 1.300; H 1.568 1.765 -2.237; H 1.343 0.389 -2.886", "its_clusters_with_outer_waters": [{"hydrogen_bonds_given_to_the_outer_waters": 5, "hydrogen_bonds_taken_from_them": 14, "ωB97M-V_charge_on_them_e": -0.65, "B3LYP-D4_bonds_to_the_centre_Å": {"phosphoryl O of C₂H₄O₇P₂": [2.598, 2.611], "alcohol OH of C₂H₄O₇P₂": [2.628], "H₂O": [2.581, 2.634, 2.664, 2.676, 2.781]}, "ωB97M-V_chemical_potential_less_that_with_no_outer_waters_kJ_per_mol": -70.0}], "the_first_cluster's_B3LYP-D4_atoms_Å": "Sr 0.000 0.000 0.000; O -0.564 0.659 2.462; P -0.736 -0.422 3.550; O -2.171 -0.447 4.082; O 0.301 -0.283 4.659; C -0.481 -2.048 2.660; C -1.074 -3.208 3.461; O -1.205 -1.861 1.411; P 1.288 -2.412 2.187; O 1.794 -1.118 1.510; O 1.201 -3.541 1.124; O 2.093 -2.840 3.395; H -2.161 -3.085 3.557; H -0.638 -3.244 4.468; H -0.875 -4.171 2.969; O -2.049 1.763 0.654; O 0.973 -2.152 -1.232; O -2.068 -0.668 -1.562; O 1.423 2.150 0.112; O 0.609 0.779 -2.441; H -1.359 -2.738 0.987; H -1.665 1.517 1.541; H -2.046 2.731 0.607; H 0.297 -2.587 -1.790; H 1.098 -2.760 -0.461; H -2.905 -0.507 -1.057; H -2.136 -0.102 -2.347; H 1.490 2.445 1.052; H 2.347 2.009 -0.205; H 1.423 1.298 -2.538; H 0.662 0.104 -3.135; O 3.931 1.503 -0.818; H 3.858 0.516 -0.754; H 4.059 1.689 -1.760; O 1.477 -2.335 5.996; H 0.950 -1.554 5.703; H 1.778 -2.658 5.113; O -4.403 -1.134 2.694; H -3.565 -0.885 3.160; H -4.313 -0.747 1.800; O 3.749 -4.077 0.138; H 3.967 -3.165 -0.128; H 2.841 -3.975 0.507; O -1.260 -4.349 0.199; H -0.320 -4.215 0.460; H -1.308 -4.071 -0.741; O 2.745 0.439 3.631; H 1.925 0.205 4.134; H 2.589 -0.058 2.796; O -4.077 0.052 0.118; H -3.487 0.811 0.351; H -4.886 0.445 -0.242; O -1.370 -3.188 -2.344; H -1.770 -2.306 -2.147; H -1.713 -3.463 -3.206; O 1.379 -6.089 2.096; H 0.770 -6.594 1.537; H 1.307 -5.160 1.762; O -2.799 -1.749 6.334; H -2.787 -1.078 7.032; H -2.537 -1.257 5.508; O 1.245 2.644 2.811; H 1.960 2.055 3.142; H 0.489 2.003 2.759; O 3.593 -1.192 -0.478; H 3.013 -1.181 0.334; H 2.967 -1.481 -1.166"}], "run_times": ["a search by a learned potential (OrbMol-v2, with a cheap continuum), with single points by B3LYP-D4 in C-PCM water in PySCF, 2 runs (3 to 28 atoms): 18 to 213 s each on 8 vCPUs (AMD EPYC, Intel Xeon).", "relaxation of the likeliest forms by B3LYP-D4 in C-PCM water, in PySCF, 2 runs (15 to 28 atoms): 344 to 1,068 s each on 8 vCPUs (AMD EPYC).", "a search by a learned potential (OrbMol-v2, with a cheap continuum), with single points and forces by B3LYP-D4 in C-PCM water in PySCF (28 atoms): 364 s on 8 vCPUs (AMD EPYC).", "relaxation of the likeliest forms by B3LYP-D4 in C-PCM water, in PySCF (3 atoms): 17 s on 4 vCPUs (AMD EPYC).", "vibrations by B3LYP-D4 in C-PCM water, in PySCF (3 atoms): 5 s on 4 vCPUs (AMD EPYC).", "def2-TZVPD single points in PySCF, in four functionals in SMD water, and in ωB97M-V also in C-PCM and a vacuum, 7 runs (3 to 28 atoms): 11 to 888 s each on 4 vCPUs (AMD EPYC, Intel Xeon).", "vibrations by B3LYP-D4 in C-PCM water, in PySCF, 5 runs (15 to 28 atoms): 218 to 847 s each on 16 vCPUs (AMD EPYC, Intel Xeon).", "a search of outer waters by a learned potential (OrbMol-v2, with a cheap continuum), 8 runs (51 to 67 atoms): 739 to 2,013 s each on 32 vCPUs (AMD EPYC, Intel Xeon).", "relaxation with outer waters by B3LYP-D4 in C-PCM water, in PySCF, 7 runs (51 to 64 atoms): 671 to 1,481 s each on 16 vCPUs (AMD EPYC, Intel Xeon).", "def2-TZVPD single points in PySCF, in three functionals in SMD water, 5 runs (51 to 64 atoms): 578 to 1,030 s each on 32 vCPUs (AMD EPYC, Intel Xeon).", "def2-TZVPD single points in PySCF, in three functionals in SMD water, 2 runs (58 atoms): 1,025 to 1,082 s each on 16 vCPUs (AMD EPYC).", "vibrations with outer waters by B3LYP-D4 in C-PCM water, in PySCF, 17 runs (51 to 67 atoms): 1,850 to 4,353 s each on 32 vCPUs (AMD EPYC, Intel Xeon).", "a search by a learned potential (OrbMol-v2, with a cheap continuum), with single points by B3LYP-D4 in C-PCM water in PySCF, 2 runs (15 to 37 atoms): 89 to 965 s each on 16 vCPUs (AMD EPYC, Intel Xeon).", "relaxation of the likeliest forms by B3LYP-D4 in C-PCM water, in PySCF, 4 runs (25 to 37 atoms): 345 to 3,100 s each on 16 vCPUs (AMD EPYC, Intel Xeon).", "a search by a learned potential (OrbMol-v2, with a cheap continuum), with single points and forces by B3LYP-D4 in C-PCM water in PySCF, 2 runs (37 atoms): 1,160 to 1,497 s each on 16 vCPUs (AMD EPYC, Intel Xeon).", "def2-TZVPD single points in PySCF, in four functionals in SMD water, and in ωB97M-V also in C-PCM and a vacuum, 6 runs (25 to 34 atoms): 748 to 1,773 s each on 8 vCPUs (AMD EPYC).", "def2-TZVPD single points in PySCF, in four functionals in SMD water, and in ωB97M-V also in C-PCM and a vacuum (37 atoms): 1,117 s on 16 vCPUs (AMD EPYC).", "vibrations by B3LYP-D4 in C-PCM water, in PySCF, 3 runs (31 to 37 atoms): 1,178 to 1,294 s each on 32 vCPUs (AMD EPYC, Intel Xeon).", "relaxation with outer waters by B3LYP-D4 in C-PCM water, in PySCF (67 atoms): 2,976 s on 32 vCPUs (Intel Xeon).", "def2-TZVPD single points in PySCF, in three functionals in SMD water (67 atoms): 1,096 s on 60 vCPUs (Intel Xeon)."]}